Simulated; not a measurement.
{"formula": "Ba2IrGa7", "space_group": "P-4m2", "property": "orbital make-up of the electronic states", "method": {"name": "r²SCAN, with Löwdin's projections of the states", "program": "our DFT code", "known_error": "In our tests on 61 crystals, our DFT code and VASP agreed within 0.05 eV on a centre and 1 point on a share nine times in ten, but another choice of orbitals often changes a share by 10 to 60% of itself, and typically moves a centre by 0.1 eV, or by 0.3 for an early metal's d and 0.7 for a metal's p."}, "notes": ["Our DFT code projects the states on free atoms' orbitals, made orthogonal by Löwdin's method, and our own script averages over energy, so counts and shares are approximate.", "A shell's centre is the mean energy of the middle 80% of its filled states, over all its element's atoms, and its marks are the means around their 10% and 90% points. Its count includes its share of the bonds, so a formally empty shell has one too.", "Energies are from the Fermi level, and states are counted down to −12 eV, or −17 for Ba 5p, Ga 4s and Ga 4p. A shell may have gaps between its marks, so its centre is a mean and needn't be a level. Weight in a distant band can pull a mark far out, and the centre too.", "Densities of states are of both spins, and are converged to about 5%, except beside narrow peaks and in dips. Those at the Fermi level are averaged over about 0.1 eV, so beside a steep edge they take in its tail.", "The rest of the states lies in shells that aren't named, such as most elements' outer s, or in no orbital, as between the atoms. Most metals' empty p shells aren't projected on, so their neighbours' counts and shares take in part of that weight.", "The empty d shell of Ba is projected on for the shares, and not for the counts.", "The d shell of Ba is wide enough to take in part of the neighbours' states, so its weight at the Fermi level can be too high.", "These states are calculated without spin–orbit coupling, which would split Ba 5p and Ir 5d."], "structure": {"cell": {"a": 4.525, "c": 10.637}, "sites": [["Ba", "2g", 0, 0.5, 0.244], ["Ir", "1a", 0, 0, 0], ["Ga", "1b", 0.5, 0.5, 0], ["Ga", "1c", 0.5, 0.5, 0.5], ["Ga", "1d", 0, 0, 0.5], ["Ga", "2g", 0, 0.5, 0.632], ["Ga", "2g", 0, 0.5, 0.8865]], "relaxed_in": "r²SCAN", "starting_structure": "a calculated one from the Alexandria database"}, "values": {"filled_shells": {"Ba 5p": {"electrons_per_atom": 5.9, "centre_eV": -13.5, "lower_mark_eV": -13.7, "upper_mark_eV": -12.0}, "Ir 5d": {"electrons_per_atom": 8.3, "centre_eV": -2.17, "lower_mark_eV": -3.8, "upper_mark_eV": -0.7}, "Ga 4s": {"electrons_per_atom": 1.1, "centre_eV": -6.5, "lower_mark_eV": -9.4, "upper_mark_eV": -2.4}, "Ga 4p": {"electrons_per_atom": 2.3, "centre_eV": -3.28, "lower_mark_eV": -8.8, "upper_mark_eV": -0.7}}, "states_at_the_fermi_level_per_eV_per_atom": 0.37, "mean_states_per_eV_per_atom_in_ranges_from_the_fermi_level": {"−1.5 to 0 eV": 0.49, "−0.3 to 0 eV": 0.38, "0 to 0.3 eV": 0.44, "0 to 1.5 eV": 0.36}, "shares_at_the_fermi_level_percent": {"Ga 4p": 45, "Ba 5d": 19, "Ir 5d": 19, "Ga 4s": 12, "the rest": 6}, "states_at_the_fermi_level_per_eV_per_atom_of_its_element": {"Ba 5d": 0.35, "Ir 5d": 0.7, "Ga 4s": 0.063, "Ga 4p": 0.24}}, "ground_state": {"method": "r²SCAN", "program": "our DFT code", "energy_above_hull_meV_per_atom": 89, "magnetic_order": "none"}, "notes_on_the_results": {"notes": ["Within 1.5 eV of the Fermi level the density of states, per eV and atom and averaged over about 0.1 eV, is highest (0.78) at the lower end of that range. Within 1.5 eV of the Fermi level it is lowest (0.21) at +1.05 eV."]}, "run_times": {"this_property": ["Our DFT code, r²SCAN single point with density of states, 2 runs (10 atoms, 256 k-points, 1,575-point k-mesh for the density of states): 25 to 30 s each on 16 vCPUs (AMD EPYC).", "Of these, the runs added for the analysis of the shells (methods run: r²SCAN) used 8.0 vCPU-minutes.", "Of these, the runs added for the analysis of the Fermi level (methods run: r²SCAN) used 6.7 vCPU-minutes.", "A calculation may also rest on runs that weren't added for it."]}}